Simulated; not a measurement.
{"material": "Pnma Ir₂Si(010) on Pm-3n W(100)", "family": "joints between two conductors", "design": {"substrate": "W Pm-3n", "film": "Ir2Si", "fit": 1}, "method": "One abrupt interface between two stoichiometric slabs in vacuum, at 0 K, with the film strained to the substrate. Indices are on the axes of each space group's standard setting. Each crystal was relaxed beforehand in r²SCAN+rVV10 in VASP. The learned potential PET-MAD ranked its faces and endings, and with D3 chose the arrangement, and but for magnetic metals and some other magnets set the film's thinning and inner displacements and each slab's far face, which DFT holds as they are. r²SCAN+rVV10 in our DFT code (PAW, 480 eV, dipole correction) relaxed up to 6 Å on each side of the interface, and the same atoms of each slab alone, for up to three pairs of endings. The values are those of the pair with the highest work of separation less the cost of its two cuts, which is the potential's less what the bare slabs gain in DFT.", "check_against_measurements": {"summary": "The works were compared with published values for 30 pairs. The 6 pairs of solid elements, whose values rest on estimated surface energies, were 0.27 J/m² off (root mean square), but the 24 of a metal on a carbide, nitride or boride, mostly measured as liquid drops and then raised by 28% (the median by which the solid metals' calculated surface energies exceed their liquids' measured surface tensions), were 1.3 J/m² too high on average, and their differences hardly beat predicting none (1.15 against 1.26 J/m²). The work functions of 41 faces, nearly all of elements, were 0.31 eV off, and 0.11 eV too low on average. Works between other compounds, and the distance, are unchecked. About a fifth of the library was added after this comparison: most of its magnets, ordered alloys and semimetals, every crystal of over 24 atoms, and those with Pr, Nd or a noble gas.", "properties": {"work of separation": {"bar": "missed, with an error in a change of 1.18 J/m², against a bar of 0.45 and 1.44 for predicting no change", "least_change_taken_as_resolved": "1.45 J/m²"}, "contact potential": {"bar": "missed, with an error in a change of 0.41 eV, against a bar of 0.30 and 0.82 for predicting no change", "least_change_taken_as_resolved": "0.45 eV"}}}, "warnings": ["Nothing tests how far the two crystals would react in time, or whether this interface could be grown. Other faces, endings or oxygen contents can give very different values."], "substrate": {"formula": "W", "space_group": "Pm-3n", "lattice_lengths_A": [5.037, 5.037, 5.037], "face": "(100)", "cells_in_the_ending": 1, "outer_planes_before_relaxing": "W₃, W at 1.3 Å, W₃ at 2.5 Å", "bare_work_function_eV": 5.12}, "film": {"formula": "Ir2Si", "space_group": "Pnma", "lattice_lengths_A": [5.265, 3.976, 7.646], "face": "(010)", "cells_in_the_ending": 1, "outer_planes_before_relaxing": "Ir₄Si₂, Ir₄Si₂ at 2.0 Å", "on_the_relaxed_bare_face": "each element's outermost atom lies at a depth of 0.0 Å for Si and 0.1 Å for Ir", "note": "The lattice lengths are the unstrained crystal's, and the bare levels the strained film's.", "bare_work_function_eV": 5.25}, "fit": "2 cells of Ir₂Si(010) on 3 of W(100), with [100] along [010], in 76.1 Å² and 132 atoms; the film is strained by −1.2% and −4.3% in the plane and +2.7% along its normal", "values": {"work_of_separation_J_per_m2": 5.88, "shortest_distance_across_A": 2.5, "contact_potential_eV": 0.13}, "standard_errors": {}, "definitions": {"work_of_separation_J_per_m2": "The energy to part the interface into two relaxed slabs, with the film still strained.", "shortest_distance_across_A": "The shortest distance between an atom of the substrate and one of the film.", "contact_potential_eV": "The film's work function less the substrate's, on the bare faces that join."}, "search": ["the learned potential PET-MAD, with D3's dispersion, relaxed 32 placings of 2 pairs of endings, and has a work of separation of 5.87 J/m² for this one", "W ends, before relaxing and in one cell of its face, in W₃, W at 1.3 Å, W₃ at 2.5 Å", "Ir₂Si ends, before relaxing and in one cell of its face, in Ir₄Si₂, Ir₄Si₂ at 2.0 Å"], "other_endings": ["in the same DFT with W ending in W, W₃ at 1.3 Å, W at 2.5 Å, which ranks 1.18 J/m² behind: contact potential +0.84 eV and work of separation 4.67 J/m², with a bare work function of 4.41 eV for W and Si–W nearest across (its joined cell's furthest atom, of Ir, moved 1.55 Å; less sure, for a rearranged joined cell)"], "bonding": "shortest distance across 2.50 Å (Si–W, the film's atom first); contacts within 1.17 times their covalent radii and 0.7 Å of both atoms' shortest: Si–W 11.8 per nm² at 2.50–3.04 Å, Ir–W 35.5 per nm² at 2.53–3.10 Å", "structure": {"cell_A": [[5.037, 0.0, 0.0], [0.0, 15.111, 0.0], [0.0, 0.0, 38.4]], "symbols": "W W W W W W W W W W W W W W W W W W W W W W W W W W W W W W W W W W W W W W W W W W W W W W W W W W W W W W W W W W W W Ir Ir Ir Ir Si Si Ir Ir Ir Ir Si Si Ir Ir Ir Ir Si Si Ir Ir Ir Ir Si Si Ir Ir Ir Ir Si Si Ir Ir Ir Ir Si Si Ir Ir Ir Ir Si Si Ir Ir Ir Ir Si Si Ir Ir Ir Ir Si Si Ir Ir Ir Ir Si Si Ir Ir Ir Ir Si Si Ir Ir Ir Ir Si Si", "substrate_atoms": 60, "positions_from_the_learned_potential_A": [[5.03, 2.52, 7.44], [0.0, 15.11, 8.4], [2.52, 1.25, 8.64], [2.52, 3.79, 8.64], [5.04, 2.52, 9.82], [2.52, 2.52, 11.09], [1.25, 15.11, 11.07], [3.79, 15.11, 11.07], [0.0, 2.52, 12.35], [0.0, 0.0, 13.59], [2.52, 1.26, 13.59], [2.52, 3.78, 13.59], [5.03, 2.52, 14.92], [2.51, 2.52, 16.09], [1.22, 0.01, 16.08], [3.75, 0.0, 16.09], [5.03, 2.53, 17.6], [4.9, 0.01, 18.57], [2.42, 1.24, 18.48], [2.58, 3.76, 18.53], [5.03, 7.55, 7.44], [0.0, 5.04, 8.4], [2.52, 6.29, 8.64], [2.52, 8.82, 8.64], [5.04, 7.55, 9.82], [2.52, 7.56, 11.09], [1.25, 5.04, 11.07], [3.79, 5.04, 11.07], [0.0, 7.55, 12.35], [0.0, 5.04, 13.59], [2.52, 6.3, 13.59], [2.52, 8.81, 13.59], [0.01, 7.55, 14.88], [2.53, 7.55, 16.07], [1.27, 5.03, 16.09], [3.79, 5.04, 16.09], [0.0, 7.56, 17.46], [0.08, 5.05, 18.55], [2.56, 6.3, 18.53], [2.52, 8.8, 18.48], [5.03, 12.59, 7.44], [0.0, 10.07, 8.4], [2.52, 11.32, 8.64], [2.52, 13.86, 8.64], [5.04, 12.59, 9.82], [2.52, 12.59, 11.09], [1.25, 10.07, 11.07], [3.79, 10.07, 11.07], [0.0, 12.59, 12.35], [0.0, 10.07, 13.59], [2.52, 11.33, 13.59], [2.52, 13.85, 13.59], [5.03, 12.59, 14.89], [2.52, 12.6, 16.07], [1.28, 10.08, 16.07], [3.81, 10.07, 16.08], [0.01, 12.61, 17.5], [0.06, 10.11, 18.55], [2.61, 11.31, 18.45], [2.42, 13.83, 18.5], [4.5, 0.8, 30.87], [1.98, 1.52, 30.88], [0.19, 11.2, 30.87], [2.71, 13.79, 30.87], [0.31, 13.7, 30.96], [2.83, 11.29, 30.96], [4.3, 12.83, 28.86], [1.78, 12.16, 28.86], [3.59, 2.52, 28.83], [1.08, 14.91, 28.83], [3.44, 0.0, 28.91], [0.92, 2.32, 28.91], [4.52, 0.81, 26.85], [2.0, 1.51, 26.85], [0.19, 11.17, 26.82], [2.71, 13.83, 26.82], [0.33, 13.64, 26.83], [2.85, 11.35, 26.83], [4.33, 12.85, 24.82], [1.8, 12.15, 24.8], [3.58, 2.46, 24.79], [1.11, 14.95, 24.81], [3.48, 0.02, 24.79], [0.93, 2.28, 24.73], [4.59, 0.82, 22.76], [2.08, 1.6, 22.57], [0.18, 11.17, 22.82], [2.8, 13.82, 22.8], [0.39, 13.59, 22.71], [2.86, 11.36, 22.76], [4.28, 12.78, 20.2], [1.76, 12.21, 20.73], [3.94, 2.33, 20.47], [1.16, 14.9, 20.78], [3.52, 15.04, 20.77], [1.21, 2.53, 20.47], [4.5, 8.36, 30.87], [1.98, 9.07, 30.88], [0.19, 3.64, 30.87], [2.71, 6.24, 30.87], [0.31, 6.14, 30.96], [2.83, 3.73, 30.96], [4.3, 5.27, 28.86], [1.78, 4.6, 28.86], [3.59, 10.08, 28.83], [1.08, 7.35, 28.83], [3.44, 7.56, 28.91], [0.92, 9.87, 28.91], [4.52, 8.37, 26.85], [2.0, 9.07, 26.85], [0.19, 3.61, 26.82], [2.71, 6.27, 26.82], [0.33, 6.09, 26.83], [2.85, 3.79, 26.83], [4.31, 5.27, 24.79], [1.78, 4.55, 24.76], [3.6, 10.03, 24.82], [1.04, 7.42, 24.85], [3.45, 7.58, 24.84], [0.91, 9.88, 24.82], [4.51, 8.34, 22.72], [1.97, 9.04, 22.8], [0.13, 3.56, 22.76], [2.63, 6.34, 22.92], [0.27, 6.09, 22.69], [2.83, 3.85, 22.57], [3.96, 5.34, 20.78], [1.47, 4.91, 20.78], [3.56, 10.08, 20.78], [0.55, 7.59, 20.09], [2.96, 7.6, 20.85], [1.02, 9.9, 20.83]], "relaxed_positions_A": [[5.03, 2.52, 7.44], [0.0, 15.11, 8.4], [2.52, 1.25, 8.64], [2.52, 3.79, 8.64], [5.04, 2.52, 9.82], [2.52, 2.52, 11.09], [1.25, 15.11, 11.07], [3.79, 15.11, 11.07], [0.0, 2.52, 12.35], [0.0, 0.0, 13.59], [2.52, 1.26, 13.59], [2.52, 3.78, 13.59], [5.03, 2.52, 14.93], [2.51, 2.52, 16.09], [1.22, 0.01, 16.09], [3.75, -0.0, 16.09], [5.05, 2.52, 17.56], [4.91, -0.01, 18.57], [2.44, 1.23, 18.49], [2.6, 3.75, 18.57], [5.03, 7.55, 7.44], [0.0, 5.04, 8.4], [2.52, 6.29, 8.64], [2.52, 8.82, 8.64], [5.04, 7.55, 9.82], [2.52, 7.56, 11.09], [1.25, 5.04, 11.07], [3.79, 5.04, 11.07], [0.0, 7.55, 12.35], [0.0, 5.04, 13.59], [2.52, 6.3, 13.59], [2.52, 8.81, 13.59], [0.01, 7.55, 14.89], [2.53, 7.55, 16.08], [1.27, 5.04, 16.1], [3.79, 5.04, 16.1], [-0.01, 7.56, 17.48], [0.06, 5.04, 18.57], [2.52, 6.29, 18.55], [2.52, 8.81, 18.51], [5.03, 12.59, 7.44], [0.0, 10.07, 8.4], [2.52, 11.32, 8.64], [2.52, 13.86, 8.64], [5.04, 12.59, 9.82], [2.52, 12.59, 11.09], [1.25, 10.07, 11.07], [3.79, 10.07, 11.07], [0.0, 12.59, 12.35], [0.0, 10.07, 13.59], [2.52, 11.33, 13.59], [2.52, 13.85, 13.59], [5.04, 12.59, 14.91], [2.52, 12.59, 16.09], [1.29, 10.08, 16.09], [3.82, 10.07, 16.09], [0.01, 12.6, 17.52], [0.07, 10.1, 18.6], [2.63, 11.31, 18.51], [2.42, 13.82, 18.53], [4.44, 0.8, 30.94], [1.92, 1.52, 30.94], [0.13, 11.2, 30.94], [2.64, 13.8, 30.94], [0.25, 13.7, 31.03], [2.77, 11.29, 31.03], [4.24, 12.83, 28.93], [1.72, 12.16, 28.93], [3.53, 2.53, 28.9], [1.02, 14.91, 28.9], [3.38, 0.0, 28.98], [0.86, 2.32, 28.98], [4.46, 0.81, 26.91], [1.94, 1.52, 26.91], [0.13, 11.17, 26.89], [2.65, 13.83, 26.89], [0.27, 13.64, 26.9], [2.79, 11.35, 26.9], [4.25, 12.87, 24.85], [1.74, 12.15, 24.86], [3.55, 2.47, 24.85], [1.04, 14.95, 24.89], [3.39, 0.03, 24.85], [0.87, 2.28, 24.8], [4.52, 0.8, 22.82], [2.01, 1.62, 22.73], [0.12, 11.18, 22.87], [2.69, 13.81, 22.82], [0.3, 13.61, 22.75], [2.8, 11.36, 22.81], [4.23, 12.88, 20.31], [1.7, 12.21, 20.75], [4.11, 2.29, 20.38], [1.12, 15.01, 20.81], [3.46, 15.1, 20.8], [1.39, 2.49, 20.58], [4.44, 8.36, 30.94], [1.92, 9.08, 30.94], [0.13, 3.64, 30.94], [2.64, 6.24, 30.94], [0.25, 6.14, 31.03], [2.77, 3.73, 31.03], [4.24, 5.27, 28.93], [1.72, 4.61, 28.93], [3.53, 10.08, 28.9], [1.02, 7.35, 28.9], [3.38, 7.56, 28.98], [0.86, 9.87, 28.98], [4.46, 8.37, 26.91], [1.94, 9.07, 26.91], [0.13, 3.61, 26.89], [2.65, 6.27, 26.89], [0.27, 6.09, 26.9], [2.79, 3.79, 26.9], [4.24, 5.29, 24.85], [1.71, 4.55, 24.83], [3.55, 10.05, 24.89], [1.0, 7.42, 24.9], [3.39, 7.6, 24.86], [0.85, 9.87, 24.87], [4.48, 8.31, 22.74], [1.94, 9.05, 22.87], [0.04, 3.59, 22.78], [2.55, 6.32, 22.93], [0.22, 6.07, 22.76], [2.76, 3.86, 22.64], [3.95, 5.31, 20.81], [1.43, 4.84, 20.77], [3.54, 10.05, 20.81], [0.56, 7.67, 20.15], [2.96, 7.57, 20.85], [1.0, 9.92, 20.91]], "largest_force_eV_per_A": 0.067}, "run_times": ["structure search with the learned potential PET-MAD and D3 (132 atoms): 276 s on 16 vCPUs (AMD EPYC).", "r²SCAN+rVV10 relaxation of a slab in our DFT code, 5 runs (60 to 132 atoms): 109 to 1,348 s each on 16 vCPUs (AMD EPYC, Intel Xeon).", "r²SCAN+rVV10 single point of a slab in our DFT code, 5 runs (60 to 132 atoms): 30 to 289 s each on 16 vCPUs (AMD EPYC)."]}